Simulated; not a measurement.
{"formula": "Rb2Cd(SeO3)2", "space_group": "R-3m", "property": "point defect", "of": {"defect": "interstitial H"}, "method": {"name": "r²SCAN supercell at one k-point, searched from several starting structures in PBEsol, corrected for its size, and set against HSE06's band edges", "program": "VASP 6.6.1, with our DFT code for the band edges and the permittivity, and pydefect 0.10.1 for the correction"}, "notes": ["Charges from +1 to −1 were calculated, in a supercell of 66 atoms whose images lie 11.0 Å apart. There, at one mean-value k-point, away from Γ, VASP relaxed ten defect structures with PBEsol, and then, with r²SCAN, the best at each charge that the defect held. A relaxation stops, often at its first step in the second functional, once it is predicted to gain under 4 meV more in the first or 8 meV in the second, and that gain is counted. One that runs out of steps may have up to 50 meV left. The size correction (after Kumagai and Oba) uses a static permittivity of 5.0 to 9.0 by axis.", "Only its likeliest places were calculated, so a lower one may have been missed. Only the nearest neighbours are listed, so longer bonds may be left out. HSE06 often makes so wide a gap too narrow, by a few tenths of an eV or, in the widest, by over 2 eV, so levels may lie further from one edge or both than is given, and one just inside the true gap may be missed. The edges' error also passes into the formation energies of charged states, and of those with a shallow or localised carrier.", "The remaining notes are on the crystal's structure and ground state.", "The gap in r²SCAN is typically 20 to 30% too narrow, by our tests."], "structure": {"cell": {"a": 5.756, "c": 19.718}, "sites": [["Rb", "6c", 0, 0, 0.1968], ["Cd", "3a", 0, 0, 0], ["Se", "6c", 0, 0, 0.3732], ["O", "18h", 0.1546, 0.8454, 0.5903]], "relaxed_in": "r²SCAN", "starting_structure": "a measured one from the Crystallography Open Database"}, "values": {"host_band_gap_eV": 5.45, "stable_charges": [1, -1], "further_charges_may_be_stable": true, "transition_levels": [{"charges": "+1/-1", "above_valence_band_eV": 3.38, "below_conduction_band_eV": 2.06}], "formation_energy_with_fermi_level_at_valence_band_top_eV": {"+1": -1.35, "0": 2.09, "-1": 5.41}, "formation_energy_with_fermi_level_in_mid_gap_eV": 1.37, "growth_for_these_energies": {"favours_the_defect": "most", "chemical_potentials_from_elements_at_0_K_eV": {"H": -0.81}, "in_equilibrium_with": ["solid Rb₂SeO₃ (structure by analogy)", "solid CdSe from the Materials Project", "solid H₂O from the Materials Project"]}, "capture_of_a_carrier": {"charge_before": -1, "captures": "hole", "zero_phonon_line_eV": 3.33, "relaxation_energy_eV": 0.99, "mean_phonon_energy_meV": 64, "huang_rhys_factor": null, "classical_barrier_to_nonradiative_capture_eV": 1.38, "emission_peak_if_radiative_eV": 2.34, "emission_width_at_300_K_eV": 0.65}}, "ground_state": {"method": "r²SCAN", "program": "our DFT code", "energy_above_hull_meV_per_atom": 0, "magnetic_order": "none"}, "notes_on_the_results": {"notes": ["Aligned by the mean electrostatic potential, HSE06's valence-band top lies 0.63 eV below r²SCAN's, and its conduction-band bottom 0.37 eV above r²SCAN's, whose gap is 4.44 eV with the supercell's settings. Unless it is said below, a deep level stays put while those edges move, so its depth changes by that edge's shift.", "The level (+1/−1) takes more than one electron at once, but there the charge 0 lies 0.05 eV higher, so near that a negative U isn't shown.", "At a charge of +1, it has 1 O at 1.06 Å, and one O atom has moved 0.9 Å towards it. At a charge of −1, it has 1 O at 0.97 Å, and one Se atom has moved 0.8 Å away from it.", "From H₂ gas at 1000 K and 1 bar, whatever else that would form, H⁺ costs −1.45 eV with the Fermi level at the valence-band top.", "At a charge of −1 the defect can capture a hole from the valence-band top, which frees 3.33 eV. The atoms then move, by 5.7 amu^½ Å in mass-weighted distance, and give 0.99 eV to phonons, so the emission peaks at 2.34 eV. Of that relaxation, 0.36 eV is the correction for the cell's size, mostly for the ions' polarisation beyond it. The motion and its forces are only those within the cell. By the forces that set off that motion, the phonons' mean energy is 64 meV, and so the Huang–Rhys factor is 15. That makes the band 0.59 eV wide at half its height in the cold, and 0.65 eV at 300 K. The two states' parabolas cross 1.4 eV up, which is the classical barrier to capture without light. Any error in HSE06's gap passes into these energies. This capture is at the level (0/−1), 3.33 eV above the valence-band top and 2.12 eV below the conduction-band bottom. That isn't among the levels above, since the state at a charge of 0 misses being stable by 0.05 eV where it comes nearest. In that state, with one unpaired electron and 67% of the atoms' spin on one Se and one O, it has 1 O at 0.98 Å. Stiff modes rule the phonons' mean energy, and far softer ones the atoms' motion, so that Huang–Rhys factor can't be trusted. The hole is taken from its band's edge, though by this method it first traps itself in this crystal, by 0.88 eV, which would lower the zero-phonon line by as much. In our tests in GaN, this method's emission peaks were 0.15 to 0.9 eV too low.", "In r²SCAN the lowest state at a charge of −1 came from the proton's own structure, and lies 0.79 eV below the best from the other starting structures. From +1 to that state the H stays bonded to O, and one Se–O bond lengthens from 1.78 to 3.03 Å.", "H is bonded at −1 as it is at +1, so it isn't a hydride there, and the two electrons are on the host.", "H₂ and O₂ are taken as no richer than at 1000 K and 1 bar, and all else is at 0 K. Steam and hydrogen's other gaseous compounds are counted only as solids at 0 K, so in a crystal that hydrogen reduces easily the true formation energy is higher. With the Fermi level less than 1.35 eV above the valence-band top, or less than 0.03 eV below the conduction-band bottom, its energy is below zero, so it would form until it had pushed the Fermi level back."], "on_the_method": {"known_error": "This sort of defect wasn't checked systematically, but donors' levels deeper than 0.1 eV were 0.4 eV from measured ones on average, and anion vacancies' 0.6 eV; formation energies were 0.5 eV off for Schottky and Frenkel pairs, nearly all in halides, and a like calculation of neutral oxygen vacancies was 0.8 eV off."}}, "run_times": {"this_property": ["Our DFT code, r²SCAN single point (11 atoms, 4×4×4 k-mesh): 9 s on 4 vCPUs (Intel Xeon).", "Our DFT code, HSE06 single point with band energies (11 atoms, 36 k-points, bands at 3 k-points): 24 s on 16 vCPUs (Intel Xeon).", "Our DFT code, r²SCAN single point with band energies (11 atoms, 108 k-points, bands at 4 k-points): 11 s on 4 vCPUs (Intel Xeon).", "Our DFT code, r²SCAN DFPT Γ-point phonons, permittivity and Born charges with their ground state (11 atoms, 4×4×4 k-mesh, further k-points of its own for the field's response): 36 s on 16 vCPUs (Intel Xeon).", "pydefect, finite-size charge corrections, 12 runs: 2 to 3 s each on 4 vCPUs, summing to 30 s.", "Its runs, timed or not, include those on the perfect crystal, and any on an element, but not those behind its hull of competing phases."]}}